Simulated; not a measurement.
{"formula": "C3H8CaNO7P", "space_group": "P2_1", "property": "Seebeck coefficient against doping and temperature", "of": {"carriers": "electrons"}, "method": {"name": "Boltzmann equation at a constant relaxation time, on HSE06's bands with spin–orbit coupling, as our own script fitted them to its levels and r²SCAN's", "program": "The DFT code and BoltzTraP2 26.3.1", "known_error": "In our only tests with gaps over 1 eV in r²SCAN, on three oxides and TiCoSb, whose gaps reach 2.2 eV, it fell short of all 14 measured coefficients, typically by a third. Our checks add no k-points between the lines that a note describes, so a value can occasionally be off by several times what they show, above all where many bands cross near an edge, as in a supercell."}, "notes": ["Each mass is that of one parabolic band with as many electrons and the same conductivity or Seebeck coefficient.", "The values without an axis are for grains of all orientations side by side. In so low a symmetry the axes are the conductivity's principal ones, which are found anew at each doping and temperature.", "While one sign of carrier conducts, the coefficient depends on how the relaxation time changes with energy, and not on its length. The second set of values has scattering in proportion to the density of states, which in doped crystals missed measurements by more, nearly always falling short, and sometimes had the wrong sign.", "The highest power factor is sought among the dopings of 10¹⁷ to 10²¹ per cm³ that give the coefficient the carriers' own sign, and leave the Fermi level within 0.5 eV of the gap.", "Doping only moves the Fermi level in the static crystal's bands, which is crude at 10²¹ per cm³. Phonon drag and polarons are left out, and whether the crystal can be so doped or so heated isn't calculated.", "The remaining notes are on the crystal's structure and ground state.", "The gap in r²SCAN+rVV10 is typically 20 to 30% too narrow, by our tests."], "values": {"net_doping_per_cm3": [1e+18, 1e+19, 1e+20, 1e+21], "seebeck_coefficient_microvolt_per_K": {"300 K": [-637, -439, -246, -81], "600 K": [-717, -518, -321, -128], "900 K": [-749, -550, -352, -152]}, "seebeck_coefficient_with_scattering_by_density_of_states_microvolt_per_K": {"300 K": [-578, -381, -188, -20], "600 K": [-664, -465, -268, -75], "900 K": [-708, -509, -311, -111]}, "seebeck_coefficient_by_axis_microvolt_per_K": {"best conducting": {"300 K": [-641, -444, -251, -87], "600 K": [-722, -523, -326, -133], "900 K": [-753, -554, -356, -155]}, "second": {"300 K": [null, null, null, null], "600 K": [null, null, null, null], "900 K": [null, null, null, null]}, "third": {"300 K": [-640, -442, -249, -85], "600 K": [-719, -520, -323, -129], "900 K": [-749, -551, -352, -151]}}, "conductivity_over_relaxation_time_1e18_per_ohm_m_s": {"300 K": [0.0073, 0.073, 0.7, 5.0], "600 K": [0.0042, 0.042, 0.41, 3.1], "900 K": [0.0026, 0.026, 0.25, 2.1]}, "conductivity_over_relaxation_time_by_axis_1e18_per_ohm_m_s": {"best conducting": {"300 K": [0.009, 0.089, 0.87, 6.5], "600 K": [0.0053, 0.053, 0.52, 4.1], "900 K": [0.0034, 0.034, 0.33, 2.8]}, "second": {"300 K": [null, null, null, null], "600 K": [null, null, null, null], "900 K": [null, null, null, null]}, "third": {"300 K": [0.0051, 0.051, 0.5, 3.7], "600 K": [0.003, 0.03, 0.29, 2.3], "900 K": [0.0019, 0.019, 0.18, 1.5]}}, "fermi_level_above_the_conduction_band_bottom_eV": {"300 K": [-0.13, -0.07, -0.01, 0.09], "600 K": [-0.33, -0.21, -0.09, 0.04], "900 K": [-0.56, -0.38, -0.2, -0.01]}, "conductivity_mass_in_electron_masses": {"300 K": [3.9, 3.9, 4.0, 5.6], "600 K": [6.7, 6.8, 7.0, 9.0], "900 K": [11, 11, 11, 14]}, "seebeck_mass_in_electron_masses": {"300 K": [3.0, 3.0, 3.0, 2.8], "600 K": [2.8, 2.8, 2.8, 2.5], "900 K": [2.4, 2.4, 2.4, 2.1]}, "highest_power_factor_over_relaxation_time_1e10_W_per_m_K2_s": {"300 K": 5.0, "600 K": 6.2, "900 K": 5.3}, "doping_at_that_power_factor_per_cm3": {"300 K": 3e+20, "600 K": 5e+20, "900 K": 6e+20}, "seebeck_coefficient_at_that_power_factor_microvolt_per_K": {"300 K": -166, "600 K": -192, "900 K": -199}, "gap_of_these_bands_eV": 6.74}, "structure": {"cell": {"a": 5.49, "b": 12.517, "c": 5.684, "beta": 104.91}, "sites": [["Ca", "2a", 0.0508, -0.0031, 0.0412], ["C", "2a", 0.1359, 0.2407, 0.8341], ["C", "2a", 0.2191, 0.207, 0.6104], ["C", "2a", 0.4935, 0.7141, 0.3301], ["P", "2a", 0.367, 0.5508, 0.5766], ["O", "2a", 0.0513, 0.3326, 0.8406], ["O", "2a", 0.1659, 0.1728, 0.0028], ["O", "2a", 0.1805, 0.5026, 0.3567], ["O", "2a", 0.2754, 0.5518, 0.8062], ["O", "2a", 0.3617, 0.9298, 0.8511], ["O", "2a", 0.3738, 0.0002, 0.3904], ["O", "2a", 0.3921, 0.6784, 0.5245], ["N", "2a", 0.0943, 0.2749, 0.3998], ["H", "2a", 0.0973, 0.7713, 0.6231], ["H", "2a", 0.1309, 0.2431, 0.2411], ["H", "2a", 0.1591, 0.125, 0.5643], ["H", "2a", 0.1466, 0.3548, 0.4194], ["H", "2a", 0.3622, 0.9512, 0.6845], ["H", "2a", 0.434, 0.7972, 0.2963], ["H", "2a", 0.417, 0.6678, 0.1638], ["H", "2a", 0.5106, 0.9636, 0.9568]], "relaxed_in": "r²SCAN+rVV10", "starting_structure": "a measured one from the Crystallography Open Database"}, "ground_state": {"method": "r²SCAN+rVV10", "program": "dft", "energy_above_hull_meV_per_atom": 98, "magnetic_order": "none"}, "notes_on_the_results": {"notes": ["The bands are r²SCAN's, corrected by a fit to HSE06's own levels at 37 k-points. Near the edges the fit misses a point that is left out of it by about 1 meV, on average.", "The bands have a gap of 6.74 eV, against a gap of 5.42 eV in r²SCAN with spin–orbit coupling.", "The sums count the calculated bands' states within 1.2 eV of the band edges, with BoltzTraP2's limit on the Fermi function's argument (fd._FD_XMAX) set to 60. For the second set, our script finds the mean squared velocity at each energy in bins of 0.005 meV, on up to eight randomly shifted k-meshes.", "BoltzTraP2 interpolated the bands from 261 k-points that symmetry leaves distinct, and misses further points near the edges by about 1 meV. The crystal's lattice planes lie up to 12.5 Å apart, so each k-point near a band edge was put on a line of 16 across the zone, at right angles to those planes. As a check, the sums were repeated with lines of half as many, and with a Fourier series that is smoother from one line to the next, each time with other random shifts. That changes the given tables of Seebeck coefficients and conductivities by 5% or less, with a coefficient's size taken as at least 86 μV/K and at most 500. Any that it changes by over 5%, or doesn't give, is null, as is an axis's coefficient wherever its conductivity is. So is any mass or power factor that rests on one, or itself changes by over 10%, or whose best doping isn't settled."]}, "run_times": {"this_property": ["r²SCAN single point (42 atoms, 24 k-points): 29 s on 4 vCPUs (AMD EPYC).", "r²SCAN single point (42 atoms, 96 k-points): 25 s on 16 vCPUs (AMD EPYC).", "r²SCAN single point with band energies, 3 runs (42 atoms, 24 k-points): from 12 s (bands at 10 k-points) to 37 s (bands at 87 k-points) on 16 vCPUs (AMD EPYC), summing to 69 s.", "r²SCAN+SOC single point with band energies, 3 runs (42 atoms, 24 k-points): from 70 s (bands at 49 k-points) to 73 s (bands at 38 k-points) on 16 vCPUs (Intel Xeon), summing to 3.6 min.", "Gaussian-process model of a hybrid's correction to the bands, 3 runs: 1 to 2 s each on 4 vCPUs (AMD EPYC), summing to 4 s.", "HSE06+SOC single point with band energies, 3 runs (42 atoms, 12 k-points, light settings): from 3.1 min (bands at 9 k-points) to 3.5 min (bands at 12 k-points) on 32 vCPUs (Intel Xeon), summing to 9.7 min.", "r²SCAN+SOC single point with band energies, 3 runs (42 atoms, 24 k-points): from 4.2 min to 5.1 min (both of those: bands at 73 k-points) on 16 vCPUs (Intel Xeon), summing to 14 min.", "BoltzTraP2, band interpolation and Boltzmann transport, 3 runs (42 atoms, 32 bands): from 38 s (145 irreducible k-points) to 48 s (261 irreducible k-points) on 4 vCPUs (Intel Xeon), summing to 2.2 min.", "Together these used 11 vCPU-hours."]}}